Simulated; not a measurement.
{"formula": "Ba2MgGa4Ge3", "space_group": "P-4m2", "property": "orbital make-up of the electronic states", "method": {"name": "r²SCAN, with Löwdin's projections of the states", "program": "our DFT code", "known_error": "In our tests on 61 crystals, our DFT code and VASP agreed within 0.05 eV on a centre and 1 point on a share nine times in ten, but another choice of orbitals often changes a share by 10 to 60% of itself, and typically moves a centre by 0.1 eV, or by 0.3 for an early metal's d and 0.7 for a metal's p."}, "notes": ["Our DFT code projects the states on free atoms' orbitals, made orthogonal by Löwdin's method, and our own script averages over energy, so counts and shares are approximate.", "A shell's centre is the mean energy of the middle 80% of its filled states, over all its element's atoms, and its marks are the means around their 10% and 90% points. Its count includes its share of the bonds, so a formally empty shell has one too.", "Energies are from the Fermi level, and states are counted down to −17 eV. A shell may have gaps between its marks, so its centre is a mean and needn't be a level. Weight in a distant band can pull a mark far out, and the centre too.", "Densities of states are of both spins, and are converged to about 5%, except beside narrow peaks and in dips. Those at the Fermi level are averaged over about 0.1 eV, so beside a steep edge they take in its tail.", "The rest of the states lies in shells that aren't named, such as most elements' outer s, or in no orbital, as between the atoms. Most metals' empty p shells aren't projected on, so their neighbours' counts and shares take in part of that weight.", "The empty d shell of Ba is projected on for the shares, and not for the counts.", "The d shell of Ba is wide enough to take in part of the neighbours' states, so its weight at the Fermi level can be too high.", "These states are calculated without spin–orbit coupling, which would split Ba 5p."], "values": {"filled_shells": {"Ba 5p": {"electrons_per_atom": 5.9, "centre_eV": -14.06, "lower_mark_eV": -14.2, "upper_mark_eV": -13.1}, "Ga 4s": {"electrons_per_atom": 1.3, "centre_eV": -6.24, "lower_mark_eV": -10.1, "upper_mark_eV": -1.7}, "Ga 4p": {"electrons_per_atom": 2.4, "centre_eV": -3.35, "lower_mark_eV": -10.1, "upper_mark_eV": -0.6}, "Ge 4s": {"electrons_per_atom": 1.4, "centre_eV": -8.7, "lower_mark_eV": -10.7, "upper_mark_eV": -3.7}, "Ge 4p": {"electrons_per_atom": 3.0, "centre_eV": -3.43, "lower_mark_eV": -7.3, "upper_mark_eV": -1.1}}, "states_at_the_fermi_level_per_eV_per_atom": 0.35, "mean_states_per_eV_per_atom_in_ranges_from_the_fermi_level": {"−1.5 to 0 eV": 0.35, "−0.3 to 0 eV": 0.33, "0 to 0.3 eV": 0.36, "0 to 1.5 eV": 0.42}, "shares_at_the_fermi_level_percent": {"Ga 4p": 37, "Ba 5d": 19, "Ge 4p": 18, "Ga 4s": 12, "Ge 4s": 7, "the rest": 7}, "states_at_the_fermi_level_per_eV_per_atom_of_its_element": {"Ba 5d": 0.33, "Ga 4s": 0.1, "Ga 4p": 0.32, "Ge 4s": 0.084, "Ge 4p": 0.21}}, "structure": {"cell": {"a": 4.733, "c": 10.492}, "sites": [["Ba", "2g", 0, 0.5, 0.2548], ["Mg", "1a", 0, 0, 0], ["Ga", "1c", 0.5, 0.5, 0.5], ["Ga", "1d", 0, 0, 0.5], ["Ga", "2g", 0, 0.5, 0.8672], ["Ge", "1b", 0.5, 0.5, 0], ["Ge", "2g", 0, 0.5, 0.6189]], "relaxed_in": "r²SCAN", "starting_structure": "a calculated one from the Alexandria database"}, "ground_state": {"method": "r²SCAN", "program": "our DFT code", "energy_above_hull_meV_per_atom": 122, "magnetic_order": "none"}, "notes_on_the_results": {"notes": ["Within 1.5 eV of the Fermi level the density of states, per eV and atom and averaged over about 0.1 eV, is highest (0.50) at +0.45 eV. Within 1.5 eV of the Fermi level it is lowest (0.17) at −0.65 eV."]}, "run_times": {"this_property": ["Our DFT code, r²SCAN single point with density of states, 2 runs (10 atoms, 256 k-points, 1,372-point k-mesh for the density of states): 32 to 75 s each on 16 vCPUs.", "Of these, the runs added for the analysis of the shells (methods run: r²SCAN) used 8.5 vCPU-minutes.", "Of these, the runs added for the analysis of the Fermi level (methods run: r²SCAN) used 20 vCPU-minutes.", "A calculation may also rest on runs that weren't added for it."]}}